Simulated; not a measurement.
{"formula": "Sc3Ir4P4", "space_group": "Immm", "property": "plasma frequency and Fermi velocity", "method": {"name": "r²SCAN", "program": "The DFT code and BoltzTraP2 26.3.1", "known_error": "In our tests on 28 metals, its plasma frequencies missed the measured ones by 13% in the median and were mostly too high, most of all in the magnets Fe and FeSn, at 1.7 and 2.6 times the measured."}, "notes": ["BoltzTraP2 interpolated the bands from 221 irreducible k-points. The sums over the Fermi surface are at 300 K, without spin–orbit coupling. The plasma frequency is Drude's, unscreened. All electrons are taken to have one mean free path λ, which isn't calculated. Correlations that make electrons heavier are left out."], "structure": {"cell": {"a": 3.873, "b": 6.792, "c": 12.634}, "sites": [["Sc", "2a", 0, 0, 0], ["Sc", "4j", 0.5, 0, 0.3812], ["Ir", "8l", 0, 0.2939, 0.3277], ["P", "4h", 0, 0.194, 0.5], ["P", "4i", 0, 0, 0.2208]], "relaxed_in": "r²SCAN", "starting_structure": "a calculated one from the Alexandria database"}, "values": {"plasma_frequency_eV": 3.36, "rms_fermi_velocity_1e5_m_per_s": 4.49, "resistivity_times_mean_free_path_1e-16_ohm_m2": 21.1, "lowest_plasma_frequency_eV": 2.1, "highest_plasma_frequency_eV": 3.92, "resistivity_times_mean_free_path_along_best_axis_1e-16_ohm_m2": 16.4, "resistivity_times_mean_free_path_along_worst_axis_1e-16_ohm_m2": 45.0}, "ground_state": {"method": "r²SCAN", "program": "dft", "energy_above_hull_meV_per_atom": 75, "magnetic_order": "none"}, "notes_on_the_results": {"notes": ["The plasma frequency is 3.92 eV along c, 3.76 along a and 2.10 along b, with a root mean square of 3.36. On their own k-mesh, these sums have 0.33 states per eV and atom at the Fermi level.", "The resistivity times λ is 16.4 × 10⁻¹⁶ Ω m² along c, 17.0 along a and 45.0 along b, with a harmonic mean of 21.1."]}, "run_times": {"this_property": ["r²SCAN single point with band energies, 3 runs (11 atoms, 300 k-points): from 9 s (bands at 93 k-points) to 17 s (bands at 320 k-points) on 16 vCPUs, summing to 36 s.", "BoltzTraP2, band interpolation and Boltzmann transport, 2 runs (11 atoms, 5 bands): 4 s (93 irreducible k-points) and 4 s (221 irreducible k-points) on 4 vCPUs (AMD EPYC).", "Together these used 10 vCPU-minutes."]}}